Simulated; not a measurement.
{"formula": "Sc3Zn4Ge2", "space_group": "P-62m", "property": "optical response and colour of a metal", "method": {"name": "r²SCAN", "program": "dft", "known_error": "In our tests on 21 metals, its reflectance near 633 nm missed the measured one by 4 percentage points in the median, but by 19 to 28 in copper, TiN and AuAl₂, and in an earlier test by 38 in VN."}, "notes": ["The spectrum is that of independent particles, without local fields or spin–orbit coupling. The free electrons' damping isn't calculated, but taken as 0.1 eV. The transitions between bands are smeared by 0.1 eV, and their lifetimes, which would smooth peaks and dips, are left out.", "A reflectance is a flat surface's at normal incidence, and the colour is that of its mirror reflection in daylight. They and ε are means over polarisations. The film is free-standing and has that mean ε, and the sunlight is AM1.5G. The sphere is far smaller than the wavelength, and a value for a range is a mean over photon energy.", "The lowest plasmon is taken as the first energy at which ε₁ rises through zero with an ε₂ under 2, or under 5 if that zero is sharp. The strongest peak of energy loss can lie far higher. Over 8 eV ε₁ often grazes zero, so the plasmon can be many eV wide, and another zero could have counted. Its energy hasn't been tested against measurement."], "values": {"unscreened_plasma_energy_of_free_electrons_eV": 2.63, "least_unscreened_plasma_energy_over_polarisations_eV": 2.55, "polarisation_of_plasmon_and_onset": "none, as they are those of the mean ε", "lowest_plasmon_eV": 15.03, "interband_onset_eV": null, "reflectance_percent": {"450 nm": 54, "550 nm": 54, "633 nm": 52, "650 nm": 52}, "permittivity_at_633_nm": {"ε1": 11, "ε2": 24}, "interband_ε2": {"0.5 eV": 24, "0.75 eV": 20, "1 eV": 25, "1.25 eV": 23, "1.5 eV": 23, "2 eV": 24, "3 eV": 18, "5 eV": 9.8}, "colour_CIELAB": {"L*": 78, "a*": -2, "b*": -1, "C*": 2}, "sunlight_absorbed_by_an_opaque_piece_percent": 48, "daylight_through_a_10_nm_film_percent": 17, "width_of_hyperbolic_range_eV": 0.0, "absorption_of_a_small_sphere_in_water_um2_per_um3": {"400 to 700 nm": 11, "700 to 1350 nm": 3.9}, "mean_interband_ε2_from_800_to_2500_nm": 23}, "structure": {"cell": {"a": 6.55, "c": 4.085}, "sites": [["Sc", "3f", 0.4294, 0, 0], ["Zn", "1a", 0, 0, 0], ["Zn", "3g", 0.7622, 0, 0.5], ["Ge", "2d", "1/3", "2/3", 0.5]], "relaxed_in": "r²SCAN", "starting_structure": "a guess, made by putting other elements into another crystal's structure, and relaxing or resizing it with learned potentials"}, "ground_state": {"method": "r²SCAN", "program": "dft", "energy_above_hull_meV_per_atom": 0, "magnetic_order": "none"}, "notes_on_the_results": {"notes": ["The free electrons' plasma energy is 2.63 eV (2.6 across c and 2.8 along c). The mean ε₁ first rises through zero at 0.47 eV, but with an ε₂ of 32 that is too damped to count as a plasmon. The lowest zero that is sharp, or has little loss, is the plasmon at 15.03 eV.", "Up to 8 eV, the mean ε₂ of the transitions between bands has a local peak of 26 at 2.4 eV. It is already over 1 at 0.3 eV, the lowest energy that is looked at, so no onset is given. A clear window, in which it stays under 1 just above the plasmon, is looked for only where the plasmon lies under 5 eV.", "At 633 nm, depending on the polarisation, it reflects 53% across c and 48% along c, a contrast of 5 points.", "The absorption of a small sphere of it in water has no strong, clear peak between 0.5 and 5 eV, but rises to 55 μm² per μm³ by 5 eV. The sphere's plasmon needs ε₁ near −3.5 and a small ε₂.", "From 2.59 eV to 4.17 eV, ε₁ is negative for one polarisation and positive for another, and that is the widest of several such stretches. But to count as hyperbolic it has to be larger in size than ε₂ in both, and no such range is 0.05 eV wide. Within that stretch it comes nearest at 3.80 eV, where ε is −3.9 + 16i across c and 3.8 + 15i along c."]}, "run_times": {"this_property": ["r²SCAN single point with independent-particle optics (9 atoms, 539 k-points, 61 empty bands): 22 min on 4 vCPUs (AMD EPYC)."]}}